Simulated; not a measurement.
{"formula": "MgSn3Te4", "space_group": "P4/mmm", "property": "optical response and colour of a metal", "method": {"name": "r²SCAN+rVV10", "program": "dft", "known_error": "In our tests on 21 metals, its reflectance near 633 nm missed the measured one by 4 percentage points in the median, but by 19 to 28 in copper, TiN and AuAl₂, and in an earlier test by 38 in VN."}, "notes": ["The spectrum is that of independent particles, without local fields or spin–orbit coupling. The free electrons' damping isn't calculated, but taken as 0.1 eV. The transitions between bands are smeared by 0.1 eV, and their lifetimes, which would smooth peaks and dips, are left out.", "A reflectance is a flat surface's at normal incidence, and the colour is that of its mirror reflection in daylight. They and ε are means over polarisations. The film is free-standing and has that mean ε, and the sunlight is AM1.5G. The sphere is far smaller than the wavelength, and a value for a range is a mean over photon energy. The dip is the lowest clear local minimum from 390 to 750 nm, and its place is only rough."], "caution": "Some of these results are doubtful; see the notes after them.", "structure": {"cell": {"a": 4.432, "c": 12.427}, "sites": [["Mg", "1a", 0, 0, 0], ["Sn", "1b", 0, 0, 0.5], ["Sn", "2h", 0.5, 0.5, 0.2464], ["Te", "1c", 0.5, 0.5, 0], ["Te", "1d", 0.5, 0.5, 0.5], ["Te", "2g", 0, 0, 0.2389]], "relaxed_in": "r²SCAN+rVV10", "starting_structure": "a calculated one from the Alexandria database"}, "values": {"unscreened_plasma_energy_of_free_electrons_eV": null, "polarisation_of_plasmon_and_onset": "none, as they are those of the mean ε", "lowest_plasmon_eV": null, "interband_onset_eV": null, "reflectance_percent": {"450 nm": 62, "550 nm": 58, "633 nm": 71, "650 nm": 71}, "permittivity_at_633_nm": {"ε1": -13, "ε2": 36}, "dip_in_reflectance": {"wavelength_nm": 520, "reflectance_percent": 52}, "interband_ε2": {"0.5 eV": 6.5, "0.75 eV": 16, "1 eV": 28, "1.25 eV": 41, "1.5 eV": 53, "2 eV": 33, "3 eV": 19, "5 eV": 3.8}, "plasmonic_quality_−ε1/ε2_at_633_nm": 0.36, "colour_CIELAB": {"L*": 82, "a*": 11, "b*": 0, "C*": 11}, "sunlight_absorbed_by_an_opaque_piece_percent": 37, "daylight_through_a_10_nm_film_percent": 19, "width_of_hyperbolic_range_eV": 0.0, "absorption_of_a_small_sphere_in_water_um2_per_um3": {"400 to 700 nm": 11, "700 to 1350 nm": 1.8}, "mean_interband_ε2_from_800_to_2500_nm": 30}, "ground_state": {"method": "r²SCAN+rVV10", "program": "dft", "energy_above_hull_meV_per_atom": 32, "magnetic_order": "none"}, "notes_on_the_results": {"notes": ["In this method it is a semimetal, whose few free carriers depend on how the Fermi level is smeared. Their plasma energy comes out about 0.4 eV, which is too rough to count as a value, and the plasmon gets none either.", "Up to 8 eV, the mean ε₂ of the transitions between bands has local peaks of 57 at 1.6 eV, 25 at 2.6 eV and 6.0 at 6.2 eV. It is already over 1 at 0.3 eV, the lowest energy that is looked at, so no onset is given.", "At 633 nm, by axis, ε is −20 + 30i across c and 0.49 + 46i along c. Depending on the polarisation, it reflects 73% across c and 66% along c, a contrast of 7 points.", "Between 0.5 and 5 eV, a small sphere of it in water absorbs with its most prominent peak at 4.96 eV, where its cross-section for each volume is 123 μm² per μm³ and ε is −2.8 + 3.6i for the polarisation that absorbs most. The sphere's plasmon needs ε₁ near −3.5 and a small ε₂.", "From 1.68 eV to 1.96 eV, ε₁ is negative for one polarisation and positive for another, and that is the widest of several such stretches. But to count as hyperbolic it has to be larger in size than ε₂ in both, and no such range is 0.05 eV wide. Within that stretch it comes nearest at 1.77 eV, where ε is −12 + 54i across c and 11 + 55i along c."]}, "run_times": {"this_property": ["r²SCAN+rVV10 single point with independent-particle optics (8 atoms, 256 k-points, 66 empty bands): 14 min on 4 vCPUs (AMD EPYC)."]}}